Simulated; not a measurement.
{"material": "amorphous SiO₂/largely crystalline HfO₂ with an oxide layer of Po", "family": "dipole layers between amorphous silica and largely crystalline hafnia", "design": {"dopant": "Po", "codopant": null, "share": 50}, "added_cations_1e14_per_cm2": {"Po": 7.26}, "method": "Learned potentials made this structure. NEP89 quenched the two films, and PET-MAD relaxed them, and then, with every mass set to 25 u, melted the middle of the stack at 5000 K, held it at 3200 K for 4.5 ps, cooled it to 1400 K in 9 ps and then to 100 K, and relaxed it. r²SCAN at 500 eV (PAW, Γ point, dipole correction) then relaxed it for up to 12 steps, towards 0.12 eV/Å. Atoms tagged 0 stayed where the potentials put them, and those tagged 2 moved as one body. The undoped stacks' and crystalline oxides' values were calculated beforehand in the DFT code, with the same PAW files. A threshold shift is the vacuum step of a blank, which is the same stack with a layer of HfO₂, less this stack's.", "check_against_measurements": "This method missed its check: for six elements, differences between mean shifts were 0.32 V off, where 0.25 was allowed and predicting no change gives 0.44. That supports a large change's direction, and not its size. The other quantities are unchecked. No measured shift was compared for Po.", "limits": "There is no silicon channel, gate metal or fixed charge, and the layer was put at the interface by hand. The potentials have no explicit long-range electrostatics. PET-MAD's energies favour large dipoles more than r²SCAN's do, so it probably exaggerates differences between layers. The slab's free faces can set its gap. The melt's height is fixed by an assumed volume for each oxide, which the added thickness mostly repeats.", "note": "This is one small glass. Its step scatters from glass to glass by 0.6 to 1.2 V, depending on the layer, so only the mean of many is a prediction. A state's shares are as the DFT code divides it among the atoms, and another division would give other shares.", "zero_of_the_shifts": "The blank only adds HfO₂ to HfO₂, which should shift nothing, yet its vacuum step lies 0.26 ± 0.05 V from that of the stack with no layer, for an unknown cause. So the zero of these shifts is unsure by about that much, and those from the blank were mostly more negative than the measured ones.", "threshold_shift_of_all_cells_V": {"mean": -0.785, "standard_error": 0.059, "cells": 126, "mean_from_the_stack_with_no_layer": -0.517}, "r2SCAN": {"vacuum_step_hafnia_less_silica_eV": -0.669, "slab_gap_eV": 2.808, "highest_filled_state_shares": {"O": 0.95, "Si": 0.0, "Hf": 0.05, "Po": 0.0}, "lowest_empty_state_shares": {"O": 0.49, "Si": 0.02, "Hf": 0.03, "Po": 0.46}, "threshold_shift_V": -1.236, "largest_force_left_eV_per_angstrom": 0.385, "dopants": {"Po": {"effective_coordination_number": 4.59, "oxygen_bond_angstrom": 2.151, "share_of_its_oxygens_on_Si": 0.46, "share_of_its_oxygens_on_Hf": 0.38}}, "Si_O_Si_bridges": 41, "oxygens_on_one_Si": 14, "O_O_bonds": 0}, "structure_from_the_learned_potentials": {"cell_angstrom": [10.5, 10.5, 30.0], "elements": "O O O O O Si O Si O O O O Si O Si O Si O Si O O O O Si O Si Si Si O Si O O O Si O Si Si O Si Si O O Si O O Si O Si O O O O O O O Si Si O O O O Si O O O O O O Si O O Si O Hf O O O O Hf Hf O O Hf O O Hf O O Hf O Hf O O O O O Hf O Hf O O O O O O O Hf O O O Hf Hf Hf O O Hf O Hf Hf O O O Hf Hf Hf O O O O O O Hf Hf Hf O O Hf O O O O O O Hf Po O O O O O Po O O Po O O O O O O Po O Po O Po Po O Po", "tags": "000101110101011001100000000101101110000000101101110011000101111110111101122221211211221121212222121122221221211221121212221111222112111211111212111111111111111111111111", "positions_angstrom": [[1.98, 3.914, 8.225], [7.871, 2.614, 8.343], [5.545, 5.747, 6.847], [5.575, 8.409, 10.7], [4.013, 0.08, 6.267], [1.761, 1.845, 11.926], [6.078, 5.7, 10.192], [3.381, 5.991, 12.319], [9.98, 6.447, 5.465], [8.724, 3.69, 10.888], [4.756, 4.007, 8.615], [5.279, 0.619, 10.771], [0.583, 4.335, 8.955], [8.099, 7.543, 13.622], [4.814, 9.697, 10.086], [0.914, 9.46, 9.204], [7.845, 2.907, 6.728], [4.979, 1.578, 16.306], [2.068, 10.414, 9.766], [8.814, 4.104, 6.207], [8.344, 1.584, 5.892], [6.611, 7.559, 8.524], [1.002, 4.284, 5.811], [5.262, 9.753, 6.883], [1.362, 9.98, 6.691], [8.335, 0.04, 6.415], [10.143, 5.045, 6.306], [8.605, 0.609, 12.037], [5.351, 8.254, 6.26], [10.113, 4.243, 11.572], [7.698, 1.665, 12.861], [2.798, 0.661, 8.518], [2.104, 7.035, 12.252], [8.559, 8.1, 12.151], [2.024, 1.044, 13.309], [9.176, 7.733, 6.104], [5.084, 4.227, 7.045], [10.095, 8.07, 7.4], [2.203, 3.553, 6.637], [0.196, 9.522, 7.756], [6.27, 3.27, 6.477], [4.989, 9.603, 8.47], [0.102, 3.832, 17.703], [9.394, 0.018, 7.67], [8.695, 1.144, 10.485], [4.963, 4.543, 10.16], [2.123, 1.965, 6.332], [4.815, 1.939, 11.627], [8.002, 9.608, 11.986], [5.522, 3.27, 11.024], [6.756, 10.362, 6.754], [8.835, 9.25, 5.486], [4.658, 6.758, 12.962], [7.948, 7.285, 10.898], [10.26, 2.956, 9.127], [2.582, 0.539, 6.919], [6.294, 7.138, 6.977], [3.237, 9.568, 10.49], [7.734, 7.048, 6.296], [1.565, 2.992, 17.89], [10.019, 0.463, 12.799], [0.892, 7.692, 13.08], [10.182, 8.02, 12.087], [3.047, 4.84, 13.439], [1.268, 0.918, 10.714], [10.331, 5.324, 7.908], [3.668, 5.258, 10.878], [0.547, 4.993, 10.432], [8.804, 2.558, 9.695], [3.244, 2.295, 11.461], [3.7, 4.014, 6.229], [6.541, 7.239, 10.104], [8.672, 10.146, 20.577], [1.823, 7.372, 23.007], [5.32, 0.689, 24.535], [0.072, 1.002, 22.708], [5.319, 3.496, 24.473], [3.067, 5.061, 19.35], [8.823, 2.122, 23.002], [4.991, 6.298, 19.068], [0.565, 6.777, 14.44], [1.82, 0.689, 24.53], [3.789, 3.486, 20.471], [5.41, 4.821, 20.34], [5.324, 8.749, 24.481], [5.324, 7.373, 23.011], [2.227, 2.717, 15.29], [1.886, 9.999, 20.568], [3.573, 10.038, 24.106], [1.637, 7.391, 20.917], [0.074, 10.04, 24.104], [2.288, 5.252, 16.185], [3.572, 1.003, 22.715], [8.823, 5.937, 24.532], [5.318, 5.935, 24.534], [7.076, 8.781, 22.53], [1.944, 1.108, 19.197], [0.072, 6.255, 22.713], [8.716, 1.215, 19.136], [8.295, 8.797, 18.455], [1.821, 5.936, 24.528], [3.572, 6.256, 22.712], [1.819, 3.496, 24.467], [7.072, 6.257, 22.719], [5.572, 9.534, 17.222], [3.566, 3.526, 22.517], [0.07, 4.785, 24.097], [5.021, 5.561, 17.256], [0.072, 8.776, 22.526], [0.101, 0.314, 18.99], [1.721, 6.542, 19.215], [3.568, 4.786, 24.099], [5.321, 2.122, 23.006], [8.479, 7.048, 16.584], [9.599, 2.764, 18.295], [7.074, 10.039, 24.111], [5.33, 2.332, 20.974], [1.821, 2.121, 22.999], [7.142, 8.712, 20.331], [1.826, 8.747, 24.476], [8.821, 3.498, 24.471], [0.067, 3.527, 22.514], [7.787, 9.205, 16.579], [5.49, 0.904, 18.272], [10.464, 9.144, 20.37], [8.16, 4.994, 19.474], [7.07, 3.53, 22.52], [7.072, 1.007, 22.721], [8.824, 8.748, 24.484], [7.601, 0.506, 17.515], [0.18, 5.293, 18.482], [7.07, 4.787, 24.104], [7.127, 3.609, 20.401], [3.771, 9.15, 20.309], [8.93, 7.542, 20.737], [8.827, 0.69, 24.532], [8.817, 6.684, 18.707], [2.096, 2.289, 20.767], [3.917, 2.386, 18.713], [5.685, 10.082, 19.931], [10.203, 4.13, 16.151], [3.581, 8.78, 22.525], [3.529, 10.485, 18.728], [8.824, 7.375, 23.012], [1.257, 4.465, 14.56], [8.634, 2.305, 20.861], [9.706, 9.558, 15.758], [5.226, 7.703, 20.877], [6.789, 7.113, 19.021], [5.922, 7.987, 15.281], [6.556, 1.877, 14.582], [0.667, 3.049, 12.133], [3.291, 7.964, 15.735], [1.137, 8.378, 16.072], [1.23, 9.057, 14.012], [1.855, 10.336, 16.139], [5.03, 1.7, 13.249], [6.833, 2.306, 18.911], [0.227, 7.882, 18.727], [9.772, 5.127, 12.843], [0.504, 0.712, 14.642], [6.759, 10.393, 14.901], [3.39, 3.481, 16.846], [6.642, 5.177, 14.733], [4.826, 6.238, 15.084], [8.547, 5.901, 14.753], [3.405, 7.694, 18.895], [4.588, 9.634, 15.463]]}, "structure_after_r2SCAN": {"cell_angstrom": [10.5, 10.5, 30.0], "elements": "O O O O O Si O Si O O O O Si O Si O Si O Si O O O O Si O Si Si Si O Si O O O Si O Si Si O Si Si O O Si O O Si O Si O O O O O O O Si Si O O O O Si O O O O O O Si O O Si O Hf O O O O Hf Hf O O Hf O O Hf O O Hf O Hf O O O O O Hf O Hf O O O O O O O Hf O O O Hf Hf Hf O O Hf O Hf Hf O O O Hf Hf Hf O O O O O O Hf Hf Hf O O Hf O O O O O O Hf Po O O O O O Po O O Po O O O O O O Po O Po O Po Po O Po", "tags": "000101110101011001100000000101101110000000101101110011000101111110111101122221211211221121212222121122221221211221121212221111222112111211111212111111111111111111111111", "positions_angstrom": [[1.98, 3.914, 8.225], [7.871, 2.614, 8.343], [5.545, 5.747, 6.847], [5.553, 8.429, 10.701], [4.013, 0.08, 6.267], [1.804, 1.85, 11.889], [6.019, 5.735, 10.217], [3.275, 5.987, 12.226], [9.98, 6.447, 5.465], [8.727, 3.691, 10.866], [4.756, 4.007, 8.615], [5.285, 0.648, 10.741], [0.583, 4.335, 8.955], [8.033, 7.493, 13.545], [4.81, 9.725, 10.077], [0.914, 9.46, 9.204], [7.845, 2.907, 6.728], [4.835, 1.248, 16.001], [2.064, 10.423, 9.756], [8.814, 4.104, 6.207], [8.344, 1.584, 5.892], [6.611, 7.559, 8.524], [1.002, 4.284, 5.811], [5.262, 9.753, 6.883], [1.362, 9.98, 6.691], [8.335, 0.04, 6.415], [10.143, 5.045, 6.306], [8.616, 0.636, 12.049], [5.351, 8.254, 6.26], [10.131, 4.204, 11.523], [7.813, 1.685, 12.983], [2.798, 0.661, 8.518], [2.001, 7.026, 12.203], [8.505, 8.141, 12.117], [2.101, 0.972, 13.222], [9.176, 7.733, 6.104], [5.084, 4.227, 7.045], [10.095, 8.07, 7.4], [2.203, 3.553, 6.637], [0.196, 9.522, 7.756], [6.27, 3.27, 6.477], [4.989, 9.603, 8.47], [-0.236, 3.51, 17.39], [9.394, 0.018, 7.67], [8.651, 1.157, 10.485], [4.936, 4.553, 10.148], [2.123, 1.965, 6.332], [4.842, 1.966, 11.612], [7.962, 9.651, 12.008], [5.534, 3.308, 11.019], [6.756, 10.362, 6.754], [8.835, 9.25, 5.486], [4.565, 6.751, 12.838], [7.927, 7.319, 10.858], [10.26, 2.956, 9.127], [2.582, 0.539, 6.919], [6.294, 7.138, 6.977], [3.233, 9.596, 10.501], [7.734, 7.048, 6.296], [1.206, 2.681, 17.603], [10.08, 0.467, 12.693], [0.826, 7.744, 13.047], [10.125, 8.075, 12.051], [2.962, 4.872, 13.4], [1.276, 0.976, 10.659], [10.331, 5.324, 7.908], [3.588, 5.231, 10.812], [0.581, 4.978, 10.431], [8.798, 2.548, 9.682], [3.269, 2.338, 11.431], [3.7, 4.014, 6.229], [6.508, 7.259, 10.096], [8.436, 9.832, 20.302], [1.576, 6.986, 22.63], [5.073, 0.303, 24.158], [-0.175, 0.616, 22.331], [5.072, 3.11, 24.095], [2.822, 4.562, 18.757], [8.576, 1.736, 22.625], [4.84, 5.965, 18.776], [0.412, 6.852, 14.39], [1.573, 0.303, 24.153], [3.527, 3.095, 20.134], [5.095, 4.483, 20.055], [5.077, 8.363, 24.104], [5.077, 6.987, 22.634], [1.895, 2.721, 15.054], [1.614, 9.59, 20.165], [3.326, 9.652, 23.729], [1.458, 6.903, 20.516], [-0.173, 9.654, 23.727], [1.966, 5.231, 16.251], [3.325, 0.618, 22.337], [8.576, 5.551, 24.155], [5.071, 5.55, 24.157], [6.83, 8.395, 22.152], [1.691, 0.743, 18.773], [-0.175, 5.87, 22.335], [8.462, 0.86, 18.776], [8.141, 8.567, 18.179], [1.574, 5.55, 24.151], [3.325, 5.87, 22.335], [1.572, 3.11, 24.09], [6.825, 5.871, 22.342], [5.331, 9.276, 16.932], [3.319, 3.14, 22.14], [-0.177, 4.399, 23.72], [4.827, 5.088, 16.978], [-0.175, 8.39, 22.149], [-0.164, -0.021, 18.628], [1.483, 6.154, 18.775], [3.322, 4.4, 23.721], [5.074, 1.736, 22.628], [8.308, 6.782, 16.324], [9.209, 2.414, 17.801], [6.827, 9.653, 23.733], [5.053, 1.949, 20.57], [1.574, 1.735, 22.622], [6.906, 8.428, 19.993], [1.579, 8.361, 24.099], [8.574, 3.112, 24.094], [-0.18, 3.141, 22.137], [7.677, 8.938, 16.256], [5.203, 0.588, 17.984], [10.191, 8.815, 20.004], [7.768, 4.683, 19.047], [6.824, 3.144, 22.142], [6.826, 0.621, 22.344], [8.577, 8.362, 24.107], [7.394, 0.252, 17.111], [-0.163, 4.924, 18.244], [6.824, 4.401, 23.726], [6.861, 3.258, 20.044], [3.508, 8.762, 19.964], [8.7, 7.184, 20.354], [8.58, 0.304, 24.154], [8.571, 6.358, 18.402], [1.85, 1.889, 20.377], [3.621, 2.028, 18.337], [5.444, 9.743, 19.622], [9.933, 3.944, 15.834], [3.334, 8.394, 22.148], [3.304, 10.111, 18.434], [8.577, 6.989, 22.635], [1.091, 4.528, 14.456], [8.396, 2.002, 20.459], [9.612, 9.339, 15.645], [5.006, 7.332, 20.504], [6.548, 6.89, 18.576], [5.894, 7.771, 15.082], [6.524, 1.658, 14.655], [0.691, 3.044, 12.155], [3.199, 7.825, 15.487], [1.013, 8.38, 15.988], [1.247, 9.093, 13.948], [1.736, 10.364, 16.16], [5.08, 1.715, 13.208], [6.563, 1.975, 18.561], [0.058, 7.545, 18.325], [9.78, 5.117, 12.765], [0.594, 0.747, 14.52], [6.678, 10.159, 14.626], [3.09, 3.446, 16.802], [6.467, 4.994, 14.458], [4.711, 6.094, 14.873], [8.358, 5.748, 14.524], [3.216, 7.278, 18.547], [4.534, 9.423, 15.119]]}, "run_times": ["melt and quench of 2 cells with the learned potential PET-MAD, 64 runs (168 atoms): 2,073 to 5,626 s each on 4 vCPUs (AMD EPYC, Intel Xeon).", "r²SCAN relaxation, 128 runs (168 atoms): 518 to 2,267 s each on 16 vCPUs (AMD EPYC, Intel Xeon).", "HSE06 single point, 4 runs (168 atoms): 678 to 897 s each on 16 vCPUs (AMD EPYC)."]}